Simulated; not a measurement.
{"formula": "Cu2ZnSnTeSe3", "space_group": "Cm", "property": "quasiparticle band gap", "method": {"name": "G₀W₀ from HSE06 with the DFT code's correction for the incomplete basis, without phonons or spin–orbit coupling", "program": "The DFT code, with the basis correction from", "known_error": "In our tests on 40 compounds of Cu, G₀W₀ from HSE06 with the basis correction and the self-energy's diagonal alone missed 27 measured band gaps by 0.2 eV on average (by 5% in the median) and by 0.9 at worst, and was too wide in 20 and too narrow in 7. It lay from 0.15 eV above to 0.96 eV above the 13 measured optical gaps, which excitons can lower, and differed from them by 14% in the median. Spin–orbit coupling was included in 1 of those tests."}, "notes": ["Spin–orbit coupling on Sn and Te can narrow the gap by tenths of an eV or more where their p or d states form a band edge, above all a degenerate one.", "The remaining notes are on the crystal's structure and ground state.", "r²SCAN+rVV10 puts Cu's and Ag's filled d levels too high, so such a compound's gap is typically 0.6 to 1.1 eV too narrow, and can close."], "values": {"band_gap_eV": 0.77, "gap_type": "direct", "valence_top_at": "Γ", "conduction_bottom_at": "Γ", "least_direct_gap_eV": 0.77, "numerical_error_eV": 0.26, "quasiparticle_weight_at_valence_top": 0.73, "quasiparticle_weight_at_conduction_bottom": 0.76, "gap_between_the_same_states_in_HSE06_eV": 0.53, "gap_between_the_same_states_with_bare_exchange_eV": 6.5, "band_gap_with_spin_orbit_eV": null}, "structure": {"cell": {"a": 8.192, "b": 8.128, "c": 7.076, "beta": 125.21}, "sites": [["Cu", "4b", 0, 0.2362, 0], ["Zn", "2a", 0.5027, 0, 0.5233], ["Sn", "2a", 0.0185, 0, 0.5169], ["Te", "2a", 0.6073, 0, 0.2358], ["Se", "2a", 0.1361, 0, 0.2477], ["Se", "4b", 0.1408, 0.258, 0.7822]], "relaxed_in": "r²SCAN+rVV10", "starting_structure": "a calculated one from the Open Quantum Materials Database"}, "ground_state": {"method": "r²SCAN+rVV10", "program": "dft", "energy_above_hull_meV_per_atom": 30, "band_gap_eV": 0.0, "band_gap_with_spin_orbit_eV": 0.0, "magnetic_order": "none"}, "notes_on_the_results": {"notes": ["On 72 k-points, with the screening and the empty bands cut off at 100 eV, G₀W₀'s gap is an unconverged 0.48 eV between the final edge states. Extrapolating the mesh, from 32 and 72 points, changes that by +0.06 eV. The DFT code's own correction for the incomplete basis, taken from two further runs on that finer mesh, one without it and one with it and with the program's own choice of bands and screening cutoff, changes it by +0.23 eV. The numerical error is about ±0.26 eV, mostly from the basis. The basis's share of that error isn't measured for this crystal, but is taken as 40% of the correction, and at least 0.25 eV.", "The compact d levels of Cu and Zn converge very slowly with the basis in GW, so where they form a band edge, the gap rests on the DFT code's correction for that basis, and may be off by a few tenths of an eV. Its accuracy isn't established for Zn, where the error may be larger.", "The gap with spin–orbit coupling isn't given. The coupling's effect is taken from r²SCAN's band edges, and without a hybrid the crystal has hardly any gap.", "As is usual, this G₀W₀ takes only the self-energy's diagonal, and linearises the quasiparticle equation. The weights Z are from the runs without the basis correction.", "The DFT code gives the quasiparticle levels and their correction for the basis, and our own scripts extrapolate them in k-points and interpolate them onto a denser mesh of k-points."]}, "run_times": {"this_property": ["G₀W₀@HSE06 quasiparticle energies with their ground state (8 atoms, 32 k-points, 501 bands, 100 eV screening cutoff): 44 s on 16 vCPUs (AMD EPYC).", "G₀W₀@HSE06 quasiparticle energies with their ground state (8 atoms, 72 k-points, 501 bands, 100 eV screening cutoff): 49 s on 60 vCPUs (Intel Xeon).", "r²SCAN+rVV10 single point with band energies (8 atoms, 245 k-points, bands at 30 k-points): 12 s on 16 vCPUs (AMD EPYC).", "G₀W₀@HSE06 quasiparticle energies without the basis correction, with their ground state (8 atoms, 72 k-points, 501 bands, 100 eV screening cutoff): 22 min on 4 vCPUs (Intel Xeon).", "G₀W₀@HSE06 quasiparticle energies with the basis correction, with their ground state (8 atoms, 72 k-points, 325 bands, 100 eV screening cutoff): 23 min on 4 vCPUs (Intel Xeon).", "r²SCAN single point (8 atoms, 60 k-points): 13 s on 4 vCPUs (AMD EPYC).", "r²SCAN single point (8 atoms, 432 k-points): 16 s on 16 vCPUs (AMD EPYC).", "r²SCAN single point with band energies, 2 runs (8 atoms, 245 k-points): 26 s (bands at 294 k-points) and 69 s (bands at 1,053 k-points) on 16 vCPUs (AMD EPYC).", "r²SCAN single point with band energies (8 atoms, 245 k-points, bands at 15 k-points): 37 s on 4 vCPUs (AMD EPYC).", "Together these used 4.6 vCPU-hours."]}}